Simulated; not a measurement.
{"formula": "K3TcO2(CN)4", "space_group": "P-1", "property": "Bader charges", "method": {"name": "r²SCAN, with Bader's analysis of the density", "program": "our DFT code", "known_error": "In our tests on over 100 crystals, our DFT code's and VASP's mean charges of an element differed by 0.01 e in the median, and by about 0.3 e at most, in perchlorates, where our DFT code's match a calculation with all the electrons."}, "notes": ["A Bader charge is not an oxidation state: in a salt it's usually smaller, and in an alloy it also counts how the atoms share the space.", "Our own script averages the atoms' charges, and gives any maximum of the density on a bond between two like atoms of a non-metal or metalloid to those atoms.", "The remaining notes are on the crystal's structure and ground state.", "The gap in r²SCAN is typically 20 to 30% too narrow, by our tests."], "structure": {"cell": {"a": 6.285, "b": 6.979, "c": 7.447, "alpha": 108.07, "beta": 109.95, "gamma": 104.39}, "sites": [["K", "1a", 0, 0, 0], ["K", "2i", 0.457, 0.6652, 0.3016], ["Tc", "1g", 0, 0.5, 0.5], ["C", "2i", 0.1003, 0.4012, 0.7493], ["C", "2i", 0.3267, 0.7939, 0.672], ["O", "2i", 0.1612, 0.366, 0.391], ["N", "2i", 0.1537, 0.3405, 0.8808], ["N", "2i", 0.4912, 0.0527, 0.2542]], "relaxed_in": "r²SCAN", "starting_structure": "a measured one from the Crystallography Open Database"}, "values": {"mean_charges_e": {"K": 0.89, "Tc": 2.05, "C": 0.76, "O": -0.93, "N": -1.48}, "mean_basin_volumes_Å3": {"K": 21.2, "Tc": 10.9, "C": 12.5, "O": 17.4, "N": 24.4}}, "ground_state": {"method": "r²SCAN", "program": "our DFT code", "energy_above_hull_meV_per_atom": 194, "magnetic_order": "none"}, "notes_on_the_results": {"notes": ["The basins leave out 4% of the cell, where the density is under 0.001 electrons per bohr³."]}, "run_times": {"this_property": ["Our DFT code, r²SCAN single point with Bader charges (14 atoms, 150 k-points): 15 s on 16 vCPUs (AMD EPYC)."]}}